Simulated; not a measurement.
{"title": "Diffusion of Ge through NbB₂, by Nb vacancies", "series": ["Ge in conducting borides, oxides and phosphides, on a metal's site", "Guests in NbB₂, on the Nb site"], "method": "Plane-wave PAW DFT in our DFT code, in a neutral periodic cell of the ideal crystal, of fixed size, at 0 K, with no zero-point energy or spin–orbit coupling. The learned potential PET-OMat-S 1.0 proposed starting structures, and gives none of the values. r²SCAN relaxed them with quicker settings: a 2×2×2 k-mesh, a smearing of 0.2 eV, coarser grids, larger cores for a host's late metals, and plane waves that fade out around 390 eV. r²SCAN's energies are single points at those structures, on a 6×6×5 mesh (interpolated from a coarser one) with that cutoff at 390 eV and a search for lower electronic and magnetic states, and are extrapolated from a smearing of 0.1 eV to none. PBEsol, RPBE and optB86b-vdW gave single points on the coarse mesh, with spin only where r²SCAN has moments and with those structures stretched to each one's own lattice, and take r²SCAN's correction for the mesh.", "search": "The potential found 14 forms and tried 77 paths between them. r²SCAN then made 18 relaxations, screened the saddles that could matter by single points, and made 6 climbing-image elastic bands, from bent starts. No saddle's vibrations were calculated. The search allows one vacancy, within 5.6 Å of the guest, and at most one host atom on a wrong site, so it leaves out clusters of vacancies. This is diffusion through the perfect lattice, while in a real film grain boundaries are often much faster.", "definitions": "The migration barrier is the highest saddle of the lowest path found on which the guest can travel without end, over the defect's lowest form. The pair has to travel as a whole, so the vacancy must also get round the guest, or leave it and come back. A binding energy is positive where the two attract. The activation energies are the highest saddle over the lone guest on its site, with and without the cost of making the vacancy, and hold at low temperature while few guests are paired. But where a vacancy costs less than the binding energy, most guests on these sites are paired in equilibrium, so the one with equilibrium vacancies counts from the pair, and equals the migration barrier. Clusters aren't allowed for. A guest that prefers another sort of site has to pay that difference too. A removed host atom joins its own pure element (body-centred cubic Nb; α-rhombohedral B), so energies for different sites aren't for one equilibrium. A relaxation volume is by how much the defect would swell the crystal at a fixed shape (which the bulk modulus also assumes), and directions are on the conventional cell's three axes.", "known_errors": "Against measurements, the main method's activation energies with equilibrium vacancies, taken at a pure element's chemical potential or midway between the two and not at these records' narrower limits, were 51% off on average (2.25 eV, and at worst 101% too high, for Mo in MoSi₂) for 10 cases in TiC, ZrC, NbC, NiAl, MoSi₂, TiSi₂, CoSi₂ and TiN, and 9 were too high. That misses our mark for the values. The other functionals erred alike. The cell's size and the search's limits explain a part. The rest, which wasn't tested, is probably that real samples are off stoichiometry, and diffuse by clusters of defects or along boundaries. So diffusion in a real film may be many decades faster. The barrier wasn't checked apart from the other terms. In tests, a final mesh 1.6 times as dense moved 9 barriers by 0.01 eV on average (0.4% of their size, and 0.03 eV at most), and 21 vacancies' formation energies by 0.03 eV on average (1.4% of their size, and 0.13 eV at most). Cells of twice the size moved 14 barriers by 0.09 eV on average (3.0% of their size, and 0.39 eV at most), and 12 vacancies' formation energies by 0.07 eV on average (2.3% of their size, and 0.29 eV at most). VASP in our DFT code's place moved 7 barriers by 0.01 eV on average (0.3% of their size, and 0.02 eV at most), and 4 vacancies' formation energies by 0.01 eV on average (0.3% of their size, and 0.02 eV at most). The search can miss a lower path or form. Of 53 routes that a test searched again, twice as hard and with other potentials, 4 ended with a saddle or a resting form over 0.1 eV lower, and 2 with one that much higher, by up to 23% of the barrier. Binding energies are less sure in proportion. The denser mesh moved 7 of them by 0.03 eV on average (9% of their size, and 0.06 eV at most), and the larger cells moved 10 by 0.04 eV (10%, and 0.14 eV at most).", "doubts": ["Some of these results are doubtful; see the notes after them."], "host": {"name": "NbB₂", "structure": "AlB₂ type", "space_group": "P6/mmm (191)", "r²SCAN lattice constants, Å": [3.102, 3.102, 3.324], "r²SCAN bulk modulus, GPa": 297, "supercell": "192 sites, at least 12.41 Å from their images", "formation energy, eV per atom": {"r²SCAN": -0.75, "PBEsol": -0.79, "RPBE": -0.71, "optB86b-vdW": -0.74}, "r²SCAN mean Bader charges, e": {"Nb": 1.42, "B": -0.71}}, "values": {"migration barrier, eV": {"r²SCAN": 4.26, "PBEsol": 4.66, "RPBE": 4.29, "optB86b-vdW": 4.39}, "vacancy's formation energy, eV": {"against pure Nb": {"r²SCAN": 1.35, "PBEsol": 1.87, "RPBE": 1.36, "optB86b-vdW": 1.57}}, "binding energy of the lowest pair, eV": {"r²SCAN": 0.27, "PBEsol": 0.11, "RPBE": 0.11, "optB86b-vdW": 0.13}, "activation energy at a fixed concentration of vacancies, eV": {"r²SCAN": 3.99, "PBEsol": 4.55, "RPBE": 4.18, "optB86b-vdW": 4.26}, "r²SCAN binding energy of a pair 5.37 Å apart, partly with the quicker settings, eV": 0.04, "the path's highest hop that moves the guest": {"in which": "the guest moves 2.09 Å", "its top over the lowest pair, eV": {"r²SCAN": 0.41, "PBEsol": 0.64, "RPBE": 0.62, "optB86b-vdW": 0.61}}, "directions": "That barrier is for travel within the (0 0 1) plane or any equivalent. A vacancy that goes further than 5.6 Å from the guest wasn't tried, and might open more directions at that barrier.", "migration barrier in all three dimensions (an upper bound), eV": {"r²SCAN": 7.1, "PBEsol": 7.47, "RPBE": 7.02, "optB86b-vdW": 7.25}, "agreement": "r²SCAN, PBEsol, RPBE and optB86b-vdW put the migration barrier from 4.26 to 4.66 eV, a spread of 9% of r²SCAN's value."}, "rates": {"about": "Each is log₁₀ of a rate in s⁻¹, as ν exp(−E/kT) with that functional's energy. ν is 4.8 THz, the frequency in a sine-shaped well of the limiting hop's r²SCAN height, length and mass. That leaves out the entropy and the number of equivalent hops, which can add two or more decades, and an error of 0.1 eV is 0.75 decades at 400 °C.", "one pair's passages over the highest saddle": {"100 °C": {"r²SCAN": -44.8, "PBEsol": -50.2, "RPBE": -45.2, "optB86b-vdW": -46.6}, "400 °C": {"r²SCAN": -19.2, "PBEsol": -22.2, "RPBE": -19.4, "optB86b-vdW": -20.2}, "800 °C": {"r²SCAN": -7.3, "PBEsol": -9.2, "RPBE": -7.5, "optB86b-vdW": -7.9}}}, "the lowest form, in r²SCAN": {"form": "The guest is on a site of Nb, 0.51 Å from its centre. Empty site: Nb (2.6 Å from the guest).", "guest's nearest atoms' distances, Å": {"B": [2.19, 2.19, 2.2, 2.2, 2.5, 2.5, 2.51, 2.51, 2.75, 2.75, 2.76, 2.76]}, "guest's Bader charge, e": 0.67, "guest's Bader volume, Å³": 12.1, "guest's moment, μB": 0.0, "relaxation volume, Å³": -1.3, "atoms around the guest (x y z from it, Å)": "B 1.30 -0.48 1.69; B 1.30 -0.48 -1.69; B -0.25 -1.38 -1.69; B -0.25 -1.38 1.70; B 1.28 1.33 -1.68; B 1.28 1.33 1.68; B -1.81 -0.46 -1.68; B -1.81 -0.46 1.68; B -0.26 2.20 -1.64; B -0.26 2.20 1.64; B -1.79 1.31 1.64; B -1.79 1.31 -1.64; Nb 2.86 0.42 0.00; Nb -1.82 -2.27 0.00; Nb 1.30 3.12 0.00; Nb -3.37 0.43 0.00; Nb -0.27 0.44 -3.38; Nb -0.27 0.44 3.38"}, "the highest saddle, in r²SCAN": {"on a hop in which": "an atom of Nb moves 3.11 Å", "that atom's nearest atoms' distances, Å": {"B": [2.08, 2.08, 2.34, 2.34, 2.49, 2.49, 2.49, 2.49], "Ge": [2.47]}, "guest's nearest atoms' distances, Å": {"B": [2.19, 2.19, 2.36, 2.36, 2.37, 2.37, 2.66, 2.66, 2.66, 2.66], "Nb": [2.47, 2.74, 2.75]}, "guest's Bader charge, e": 0.48, "guest's Bader volume, Å³": 11.4, "guest's moment, μB": 0.0, "relaxation volume, Å³": 3.9, "atoms around the guest (x y z from it, Å)": "B 0.01 1.32 -1.74; B 0.01 1.32 1.74; B -1.55 0.41 -1.73; B -1.55 0.41 1.73; B 1.56 0.41 -1.73; B 1.56 0.41 1.73; Nb 0.00 -2.47 0.00; B -1.50 -1.41 -1.68; B -1.50 -1.41 1.68; B 1.51 -1.41 -1.68; B 1.51 -1.41 1.68; Nb -1.57 2.25 0.00; Nb 1.58 2.24 0.00; B 0.01 -2.24 -2.07; B 0.01 -2.24 2.07; Nb -3.05 -0.52 0.00; Nb 3.06 -0.52 0.00; Nb 0.01 -0.44 -3.46; Nb 0.01 -0.44 3.46"}, "path": {"about": "Energies here are r²SCAN's with the quicker settings, over form A, which is the lowest with the final ones. These hops can be repeated without end, and each round advances the guest by 1.55 Å along [1 1 0] on average.", "forms": {"A": {"energy, eV": 0.0, "form": "The guest is on a site of Nb, 0.51 Å from its centre. Empty site: Nb (2.6 Å from the guest)."}}, "hops": [{"from": "A", "to": "A", "in which": "an atom of Nb moves 3.11 Å", "top, eV": 4.23}, {"from": "A", "to": "A", "in which": "the guest moves 2.09 Å", "top, eV": 0.45}]}, "notes_on_the_results": {"doubts": ["In r²SCAN this ideal crystal would gain by forming vacancies at any chemical potentials, so a real one probably differs from it, and nothing is given for an equilibrium.", "A host atom's hop limits the path, and atoms can take wrong sites well under its top. Cycles with two host atoms on wrong sites weren't tried, so the barrier is an upper bound."]}, "run_times": ["r²SCAN relaxation of the perfect supercell, in our DFT code (192 atoms): 84 s on 16 vCPUs (AMD EPYC).", "r²SCAN single points at the full cutoff, on the fine mesh with a search for lower electronic states, and on the coarse mesh, in our DFT code, 2 runs (191 to 192 atoms): 730 to 821 s each on 16 vCPUs (AMD EPYC).", "single points in PBEsol, RPBE, optB86b-vdW, in our DFT code, 2 runs (191 to 192 atoms): 158 to 238 s each on 8 vCPUs (AMD EPYC).", "relaxations of a reference crystal or molecule in each functional, in our DFT code, 8 runs (1 to 36 atoms): 5 to 49 s each on 8 vCPUs (AMD EPYC).", "a search for forms and paths with the learned potential PET-OMat-S 1.0, which only proposes structures (191 atoms): 1,451 s on 8 vCPUs (AMD EPYC).", "a stretch of the search for the lowest path, which is many r²SCAN relaxations and elastic bands, in our DFT code (191 atoms): 218 s on one H100.", "r²SCAN single points at the full cutoff, on the fine mesh with a search for lower electronic states, and on the coarse mesh, in our DFT code, 5 runs (191 to 192 atoms): 33 to 39 s each on one H100.", "single points in PBEsol, RPBE, optB86b-vdW, in our DFT code, 2 runs (191 to 192 atoms): 12 to 28 s each on one H100.", "a search for single sites' forms with the learned potential PET-OMat-S 1.0, which only proposes structures, 2 runs (191 to 192 atoms): 70 to 722 s each on 4 vCPUs (AMD EPYC).", "r²SCAN relaxations of one site, in our DFT code, 2 runs (191 to 192 atoms): 99 to 143 s each on 8 vCPUs (AMD EPYC, AMD EPYC 9755)."]}